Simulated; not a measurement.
{"subject": "Diffusion of Sb along the coincidence interface of Cu(111) with Ru(0001)", "series": ["Solutes and the host's own atoms diffusing along the coincidence interface of Cu(111) with Ru(0001), in which the moving element changes", "Diffusion of Sb along interfaces of Cu (fcc), in which the liner or cap changes"], "method": "Plane-wave PAW r²SCAN, at a cutoff of 450 eV, with no spin–orbit coupling, zero-point energy, tunnelling or entropy. The periodic cell has 417 sites and one defect, 15.8 Å from its images. Its size is fixed, as are the atoms at its second interface, 14.7 Å away through the Cu and 8.7 Å on the other side. The perfect crystal's cell has 108 sites, and meshes that are about as dense. A learned potential proposed the defect's forms and the hops between them, some of several atoms at once, from 4.5 Å into the Cu, where heights are negative, to 1.0 Å beyond the interface. The guest wasn't tried on the sites of the Ru or inside that, where it may lie lower. An optimiser of ours then relaxed on r²SCAN's forces the forms that might be lowest, and the forms and saddles of the lowest routes, aiming at 0.03 eV/Å, on 2 k-points and with a Gaussian smearing of 0.25 eV. Those runs had no spin. It passed by those of the host's hops that the potential, corrected by the case's DFT results, put about 0.3 eV or more under their route's top. Hops in which atoms pass from site to site in a ring round the cell were left out. Each relaxed hop was traced from end to end, in steps that move no atom by more than about 1 Å, so a short one may have no points but its ends and its top. No frequencies were calculated. Each energy is a single point on 12 k-points, with a search for lower electronic states, extrapolated from a smearing of 0.15 eV. There the program solves a few k-points and interpolates to the rest, and the search's trials take a coarser mesh. The other methods are such single points on r²SCAN's deciding structures, on 12 k-points, scaled to their own volume of Cu: PBEsol (360 eV, lengths × 0.9964) and RPBE (360 eV, lengths × 1.0269). Lengths, charges and moments are r²SCAN's. A route is a chain of hops that carries Sb on without end, at least partly along the named direction, and its migration barrier is its highest point over that defect's lowest form. A guest and its vacancy or extra atom travel together, within about half the cell's width, so routes on which they part are left out. Each activation energy counts from the lowest state in its own cell, so where the interface binds the mover it can have a higher one than the crystal and still carry more. An activation energy adds the cost of forming that defect from the lowest state of Sb in the same cell, with the host's atoms taken from or given to the perfect crystal.", "known_errors": "In random cases without a gap, a second search, twice as hard and on another potential, changed the easiest direction's value by 0.03 eV on average (2% of the mean value), and by over 0.1 eV in 4 of 32, and the other direction's by 0.02 eV on average (1% of the mean value), and by over 0.1 eV in 3 of 32. In tests, mostly of metals' grain boundaries, a new search in a cell of about twice the area changed the easiest direction's value by 0.15 eV on average (8% of the mean value), and by over 0.1 eV in 7 of 12, and the other direction's by 0.13 eV on average (6% of the mean value), and by over 0.1 eV in 3 of 11. One ordered boundary or interface at 0 K isn't a real one, which is more disordered and has many routes.", "lab_check": "This sort missed its lab check, of activation energies along wires' interfaces. Differences between liners or caps were off by 0.39 eV, or 128% of their measured size. Real liners and caps are often amorphous, and ours are crystals.", "clean_interface": {"method": "r²SCAN", "surface_cells_of_wire_and_partner": [13, 12], "angle_between_their_shortest_lattice_vectors_deg": 16.1, "wire_strain_percent": 0, "partner_principal_strains_percent": [-2.7, -2.7], "wire_thickness_A": 14.7, "partner_thickness_A": 8.7, "wire_atoms_in_a_full_layer": 13, "wire_atoms_added_at_the_interface": 0, "wires_outer_layers": [{"atoms": 13, "spacing_from_the_partners_first_layer_A": 2.29}], "pairs_across_the_interface": {"Cu-Ru": {"shortest_A": 2.47, "within_3.34_A": {"pairs_per_nm2": 58.4, "mean_A": 2.85}}}, "work_of_separation_J_m2": 3.27, "work_of_parting_one_layer_within_the_wire_J_m2": 3.22, "found_by": "learned potentials' searches over translations and the number of the wire's atoms, with the lowest forms relaxed in r²SCAN. The orientation and termination were chosen, and the interface was kept sharp."}, "doubts": ["This cell has three times the area of our usual one for this interface, in which a defect can join its own image, so other movers' values in that one aren't strictly comparable."], "in_the_perfect_crystal": [{"defect": "Sb on a site", "searched": {"PET-MAD": {"starts": 5, "forms": 1}, "r²SCAN": {"forms": 1}}, "forms": [{"form": "A", "Sb": {"neighbours_A": {"Cu": [2.62, 2.62, 2.62, 2.62, 2.62, 2.62, 2.62, 2.62, 2.62, 2.62, 2.62, 2.62]}, "next_atom_beyond_those_A": 3.6, "Voronoi_volume_A3": 12.7, "from_the_nearest_Cu_site_A": 0.0, "Bader_charge_e": 0.09}, "over_the_lowest_form_eV": {"r²SCAN": 0.0}}], "lowest_form_over_the_lowest_state_of_Sb_here_eV": {"r²SCAN": 0.0, "PBEsol": 0.0, "RPBE": 0.0}}, {"defect": "Sb in place of Cu, with one Cu vacancy", "searched": {"PET-MAD": {"starts": 20, "forms": 5, "paths": 9}, "r²SCAN": {"forms": 2, "paths": 2, "further_tops_looked_at": 1}}, "forms": [{"form": "A", "Sb": {"neighbours_A": {"Cu": [2.56, 2.56, 2.56, 2.56, 2.61, 2.61, 2.68, 2.68, 2.69, 2.69, 2.72]}, "next_atom_beyond_those_A": 3.44, "Voronoi_volume_A3": 14.0, "from_the_nearest_Cu_site_A": 0.18, "Bader_charge_e": 0.09}, "emptiest_Cu_site_before_it_was_emptied": {"neighbours_A": {"Cu": [2.53, 2.53, 2.53, 2.53, 2.53, 2.53, 2.53, 2.53, 2.53, 2.53, 2.53, 2.53]}, "next_atom_beyond_those_A": 3.58, "Voronoi_volume_A3": 11.4}, "nearest_atom_to_that_site_now_A": 2.34, "Sb_to_that_A": 2.34, "over_the_lowest_form_eV": {"r²SCAN": 0.0}}, {"form": "B", "Sb": {"neighbours_A": {"Cu": [2.61, 2.62, 2.62, 2.62, 2.62, 2.62, 2.62, 2.63, 2.63, 2.63, 2.63, 2.63]}, "next_atom_beyond_those_A": 3.58, "Voronoi_volume_A3": 12.8, "from_the_nearest_Cu_site_A": 0.02, "Bader_charge_e": 0.09}, "emptiest_Cu_site_before_it_was_emptied": {"neighbours_A": {"Cu": [2.53, 2.53, 2.53, 2.53, 2.53, 2.53, 2.53, 2.53, 2.53, 2.53, 2.53, 2.53]}, "next_atom_beyond_those_A": 3.58, "Voronoi_volume_A3": 11.4}, "nearest_atom_to_that_site_now_A": 2.43, "Sb_to_that_A": 4.36, "over_the_lowest_form_eV": {"r²SCAN": 0.42}}], "lowest_form_over_the_lowest_state_of_Sb_here_eV": {"r²SCAN": 0.73, "PBEsol": 0.84, "RPBE": 0.65}, "main_hops": [{"hop": 1, "between_forms": ["A", "A"], "atoms_that_move_A": [["Sb", 2.16]], "Sb_at_the_top": {"neighbours_A": {"Cu": [2.45, 2.45, 2.45, 2.45, 2.8, 2.8, 2.8, 2.8]}, "next_atom_beyond_those_A": 3.33, "Voronoi_volume_A3": 15.6, "Bader_charge_e": 0.16}, "top_over_its_two_ends_eV": {"r²SCAN": [0.56, 0.56]}, "top_over_the_lowest_form_eV": {"r²SCAN": 0.56}}, {"hop": 2, "between_forms": ["A", "B"], "atoms_that_move_A": [["Cu", 2.42]], "Cu_at_the_top": {"neighbours_A": {"Cu": [2.33, 2.34, 2.35, 2.36]}, "next_atom_beyond_those_A": 2.7, "Voronoi_volume_A3": 14.5, "Bader_charge_e": 0.08}, "top_over_its_two_ends_eV": {"r²SCAN": [0.89, 0.48]}, "top_over_the_lowest_form_eV": {"r²SCAN": 0.89}}], "lowest_route_in_any_direction": {"hops_in_a_repeat": 7, "repeat_A": 2.53, "highest_hop": 2, "migration_barrier_eV": {"r²SCAN": 0.89, "PBEsol": 0.89, "RPBE": 0.76}}}, {"defect": "Sb as an interstitial, or on a site beside an interstitial Cu atom", "not_calculated": "The learned potential put this defect's forms, and any routes that it found, over 1 eV above another's."}], "at_the_interface": [{"defect": "Sb on a site", "searched": {"PET-MAD": {"starts": 26, "forms": 10}, "r²SCAN": {"forms": 5}}, "forms": [{"form": "A", "Sb": {"height_A": -1.08, "neighbours_A": {"Cu": [2.53, 2.63, 2.64, 2.65, 2.66, 2.67, 2.68, 2.7, 2.71], "Ru": [2.61, 2.78, 2.86]}, "next_atom_beyond_those_A": 3.53, "Voronoi_volume_A3": 13.6, "from_the_nearest_Cu_site_A": 0.05, "Bader_charge_e": 0.16}, "over_the_lowest_form_eV": {"r²SCAN": 0.0}}, {"form": "B", "Sb": {"height_A": -1.11, "neighbours_A": {"Cu": [2.52, 2.55, 2.61, 2.61, 2.66, 2.66, 2.68, 2.72, 2.75], "Ru": [2.61, 2.7]}, "next_atom_beyond_those_A": 3.21, "Voronoi_volume_A3": 13.4, "from_the_nearest_Cu_site_A": 0.03, "Bader_charge_e": 0.17}, "over_the_lowest_form_eV": {"r²SCAN": 0.07}}], "lowest_form_over_the_lowest_state_of_Sb_here_eV": {"r²SCAN": 0.0, "PBEsol": 0.0, "RPBE": 0.0}}, {"defect": "Sb in place of Cu, with one Cu vacancy", "searched": {"PET-MAD": {"starts": 280, "forms": 235, "paths": 178}, "r²SCAN": {"forms": 17, "paths": 12, "further_tops_looked_at": 8}}, "forms": [{"form": "A", "Sb": {"height_A": -1.09, "neighbours_A": {"Cu": [2.56, 2.57, 2.57, 2.62, 2.69, 2.69, 2.79, 2.81], "Ru": [2.58, 2.76, 2.98]}, "next_atom_beyond_those_A": 3.44, "Voronoi_volume_A3": 14.9, "from_the_nearest_Cu_site_A": 0.16, "Bader_charge_e": 0.17}, "emptiest_Cu_site_before_it_was_emptied": {"height_A": -1.24, "neighbours_A": {"Cu": [2.44, 2.46, 2.49, 2.51, 2.51, 2.51, 2.53, 2.59, 2.6], "Ru": [2.47]}, "next_atom_beyond_those_A": 3.17, "Voronoi_volume_A3": 12.2}, "nearest_atom_to_that_site_now_A": 2.33, "Sb_to_that_A": 2.33, "over_the_lowest_form_eV": {"r²SCAN": 0.0}}, {"form": "B", "Sb": {"height_A": -1.11, "neighbours_A": {"Ru": [2.54, 2.89, 3.01], "Cu": [2.56, 2.57, 2.58, 2.6, 2.65, 2.75, 2.75, 2.91]}, "next_atom_beyond_those_A": 3.38, "Voronoi_volume_A3": 15.1, "from_the_nearest_Cu_site_A": 0.37, "Bader_charge_e": 0.18}, "emptiest_Cu_site_before_it_was_emptied": {"height_A": -1.24, "neighbours_A": {"Cu": [2.44, 2.46, 2.49, 2.51, 2.51, 2.51, 2.53, 2.59, 2.6], "Ru": [2.47]}, "next_atom_beyond_those_A": 3.17, "Voronoi_volume_A3": 12.2}, "nearest_atom_to_that_site_now_A": 2.12, "Sb_to_that_A": 2.12, "over_the_lowest_form_eV": {"r²SCAN": 0.02}}, {"form": "C", "Sb": {"height_A": -1.07, "neighbours_A": {"Cu": [2.48, 2.51, 2.58, 2.73, 2.9, 2.97], "Ru": [2.61, 2.66, 2.84]}, "next_atom_beyond_those_A": 3.21, "Voronoi_volume_A3": 16.0, "from_the_nearest_Cu_site_A": 0.83, "Bader_charge_e": 0.22}, "emptiest_Cu_site_before_it_was_emptied": {"height_A": -1.15, "neighbours_A": {"Cu": [2.44, 2.46, 2.47, 2.48, 2.52, 2.6, 2.6, 2.61, 2.63], "Ru": [2.51, 2.84, 3.04]}, "next_atom_beyond_those_A": 3.45, "Voronoi_volume_A3": 12.2}, "nearest_atom_to_that_site_now_A": 1.66, "Sb_to_that_A": 1.66, "over_the_lowest_form_eV": {"r²SCAN": 0.08}}, {"form": "D", "Sb": {"height_A": -1.11, "neighbours_A": {"Cu": [2.48, 2.58, 2.59, 2.6, 2.61, 2.68, 2.7, 2.81], "Ru": [2.62, 2.7]}, "next_atom_beyond_those_A": 3.09, "Voronoi_volume_A3": 14.4, "from_the_nearest_Cu_site_A": 0.1, "Bader_charge_e": 0.16}, "emptiest_Cu_site_before_it_was_emptied": {"height_A": -1.15, "neighbours_A": {"Cu": [2.44, 2.46, 2.47, 2.48, 2.52, 2.6, 2.6, 2.61, 2.63], "Ru": [2.51, 2.84, 3.04]}, "next_atom_beyond_those_A": 3.45, "Voronoi_volume_A3": 12.2}, "nearest_atom_to_that_site_now_A": 2.26, "Sb_to_that_A": 2.54, "over_the_lowest_form_eV": {"r²SCAN": 0.45}}, {"form": "E", "Sb": {"height_A": -1.13, "neighbours_A": {"Cu": [2.52, 2.57, 2.58, 2.63, 2.63, 2.64, 2.69, 2.75], "Ru": [2.55, 2.84]}, "next_atom_beyond_those_A": 3.16, "Voronoi_volume_A3": 14.5, "from_the_nearest_Cu_site_A": 0.14, "Bader_charge_e": 0.17}, "emptiest_Cu_site_before_it_was_emptied": {"height_A": -1.12, "neighbours_A": {"Cu": [2.41, 2.44, 2.5, 2.53, 2.55, 2.57, 2.59, 2.6, 2.63], "Ru": [2.56, 2.68]}, "next_atom_beyond_those_A": 3.18, "Voronoi_volume_A3": 12.2}, "nearest_atom_to_that_site_now_A": 2.31, "Sb_to_that_A": 2.5, "over_the_lowest_form_eV": {"r²SCAN": 0.53}}, {"form": "F", "Sb": {"height_A": -1.12, "neighbours_A": {"Cu": [2.55, 2.57, 2.58, 2.62, 2.64, 2.7, 2.72, 2.75, 2.79], "Ru": [2.56, 2.8]}, "next_atom_beyond_those_A": 3.21, "Voronoi_volume_A3": 13.7, "from_the_nearest_Cu_site_A": 0.22, "Bader_charge_e": 0.18}, "emptiest_Cu_site_before_it_was_emptied": {"height_A": -1.15, "neighbours_A": {"Cu": [2.44, 2.46, 2.47, 2.48, 2.52, 2.6, 2.6, 2.61, 2.63], "Ru": [2.51, 2.84, 3.04]}, "next_atom_beyond_those_A": 3.45, "Voronoi_volume_A3": 12.2}, "nearest_atom_to_that_site_now_A": 2.12, "Sb_to_that_A": 4.06, "over_the_lowest_form_eV": {"r²SCAN": 0.65}}], "lowest_form_over_the_lowest_state_of_Sb_here_eV": {"r²SCAN": 0.42, "PBEsol": 0.53, "RPBE": 0.44}, "main_hops": [{"hop": 1, "between_forms": ["D", "E"], "atoms_that_move_A": [["Sb", 2.42]], "Sb_at_the_top": {"height_A": -1.1, "neighbours_A": {"Cu": [2.43, 2.45, 2.46, 2.82, 2.92, 2.94], "Ru": [2.55, 2.73]}, "next_atom_beyond_those_A": 3.18, "Voronoi_volume_A3": 15.9, "Bader_charge_e": 0.24}, "top_over_its_two_ends_eV": {"r²SCAN": [0.39, 0.32]}, "top_over_the_lowest_form_eV": {"r²SCAN": 0.84}}, {"hop": 2, "between_forms": ["one that isn't listed", "one that isn't listed"], "atoms_that_move_A": [["Cu", 2.86]], "Cu_at_the_top": {"height_A": -1.03, "neighbours_A": {"Cu": [2.3, 2.36], "Sb": [2.48], "Ru": [2.61, 2.62, 2.7]}, "next_atom_beyond_those_A": 2.94, "Voronoi_volume_A3": 15.3, "Bader_charge_e": 0.05}, "top_over_the_lowest_form_eV": {"r²SCAN": 0.9}}, {"hop": 3, "between_forms": ["one that isn't listed", "one that isn't listed"], "atoms_that_move_A": [["Cu", 2.65]], "Cu_at_the_top": {"height_A": -1.08, "neighbours_A": {"Cu": [2.26, 2.53, 2.61, 2.63, 2.82, 2.93], "Sb": [2.49], "Ru": [2.64, 2.73, 2.76]}, "next_atom_beyond_those_A": 3.44, "Voronoi_volume_A3": 14.9, "Bader_charge_e": 0.06}, "top_over_the_lowest_form_eV": {"r²SCAN": 0.91}}, {"hop": 4, "between_forms": ["one that isn't listed", "one that isn't listed"], "atoms_that_move_A": [["Cu", 2.12]], "Cu_at_the_top": {"height_A": -1.08, "neighbours_A": {"Cu": [2.35, 2.39, 2.43, 2.72, 2.83, 2.96], "Ru": [2.53, 2.7, 2.89], "Sb": [2.89]}, "next_atom_beyond_those_A": 3.32, "Voronoi_volume_A3": 14.8, "Bader_charge_e": 0.07}, "top_over_the_lowest_form_eV": {"r²SCAN": 0.94}}, {"hop": 5, "between_forms": ["E", "F"], "atoms_that_move_A": [["Cu", 2.04]], "Cu_at_the_top": {"height_A": -1.06, "neighbours_A": {"Cu": [2.35, 2.37, 2.43, 2.84, 2.95], "Ru": [2.48, 2.7]}, "next_atom_beyond_those_A": 3.03, "Voronoi_volume_A3": 15.1, "Bader_charge_e": 0.08}, "top_over_its_two_ends_eV": {"r²SCAN": [0.44, 0.32]}, "top_over_the_lowest_form_eV": {"r²SCAN": 0.97}}], "lowest_route_along_[-101]": {"hops_in_a_repeat": 19, "repeat_A": {"[-101]": 6.32, "[1-21]": 6.57}, "highest_hop": 5, "migration_barrier_eV": {"r²SCAN": 0.97, "PBEsol": 0.95, "RPBE": 0.81}}, "lowest_route_along_[1-21]": {"hops_in_a_repeat": 19, "repeat_A": {"[-101]": 6.32, "[1-21]": 6.57}, "highest_hop": 5, "migration_barrier_eV": {"r²SCAN": 0.97, "PBEsol": 0.95, "RPBE": 0.81}}}, {"defect": "Sb as an interstitial, or on a site beside an interstitial Cu atom", "not_calculated": "The learned potential put this defect's forms, and any routes that it found, over 1 eV above another's."}], "result": {"in the perfect crystal": {"carried_in_r²SCAN_by": "Sb in place of Cu, with one Cu vacancy", "activation_energy_eV": {"r²SCAN": 1.63, "PBEsol": 1.73, "RPBE": 1.41}}, "along [-101]": {"carried_in_r²SCAN_by": "Sb in place of Cu, with one Cu vacancy", "activation_energy_eV": {"r²SCAN": 1.39, "PBEsol": 1.48, "RPBE": 1.26}}, "along [1-21]": {"carried_in_r²SCAN_by": "Sb in place of Cu, with one Cu vacancy", "activation_energy_eV": {"r²SCAN": 1.39, "PBEsol": 1.48, "RPBE": 1.26}}, "segregation_energy_eV_negative_if_bound": {"r²SCAN": -0.52, "PBEsol": -0.5, "RPBE": -0.56}, "easiest_top_over_the_lowest_state_in_the_perfect_crystal_eV": {"r²SCAN": 0.87, "PBEsol": 0.98, "RPBE": 0.69}, "easiest_direction_less_the_perfect_crystal_eV": {"r²SCAN": -0.24, "PBEsol": -0.26, "RPBE": -0.16}, "agreement": "The methods agree on the sign. In r²SCAN, PBEsol and RPBE the activation energy is lower along the interface. They span 0.10 eV, or 38% of the largest.", "with_the_segregation_energy_counted": {"about": "That difference plus the segregation energy is the change in the activation energy of the flux of Sb, while it's dilute and in equilibrium with the perfect crystal. A strongly bound one soon fills its sites, and then gains less.", "easiest_direction_less_the_perfect_crystal_eV": {"r²SCAN": -0.76, "PBEsol": -0.76, "RPBE": -0.72}, "agreement": "The methods agree on the sign. In r²SCAN, PBEsol and RPBE that flux has a lower activation energy along the interface. They span 0.04 eV, or 5% of the largest."}, "log10_rates": {"about": "The common logarithm of (kT/h) exp(−E/kT), per second, with that activation energy as E. The prefactor is assumed, and entropies and correlation are left out, so it may be off by a few powers of ten.", "at_100_C": {"easiest direction": {"r²SCAN": -5.9, "PBEsol": -7.1, "RPBE": -4.1, "spread": 3.0}, "perfect crystal": {"r²SCAN": -9.1, "PBEsol": -10.5, "RPBE": -6.2, "spread": 4.3}}, "at_400_C": {"easiest direction": {"r²SCAN": 2.7, "PBEsol": 2.1, "RPBE": 3.7, "spread": 1.6}, "perfect crystal": {"r²SCAN": 0.9, "PBEsol": 0.2, "RPBE": 2.6, "spread": 2.4}}}}, "structures": {"of": "Sb in place of Cu, with one Cu vacancy, at the interface, relaxed in r²SCAN", "cell_A": [[-3.7923, 15.3264, 0.0], [-11.3769, -10.9474, 0.0], [0.0, 0.0, 23.3596]], "interface_at_z_A": 11.68, "symbols": "Ru Ru Ru Ru Ru Ru Ru Ru Ru Ru Ru Ru Ru Ru Ru Ru Ru Ru Ru Ru Ru Ru Ru Ru Ru Ru Ru Ru Ru Ru Ru Ru Ru Ru Ru Ru Cu Cu Cu Cu Cu Cu Cu Cu Cu Cu Cu Cu Cu Cu Cu Cu Cu Cu Cu Cu Cu Cu Cu Cu Cu Cu Cu Cu Cu Cu Cu Cu Cu Cu Cu Cu Cu Cu Cu Ru Ru Ru Ru Ru Ru Ru Ru Ru Ru Ru Ru Ru Ru Ru Ru Ru Ru Ru Ru Ru Ru Ru Ru Ru Ru Ru Ru Ru Ru Ru Ru Ru Ru Ru Ru Ru Ru Ru Ru Ru Ru Ru Ru Ru Ru Ru Ru Ru Ru Ru Ru Ru Ru Ru Ru Ru Ru Ru Ru Ru Ru Ru Ru Ru Ru Ru Ru Ru Ru Ru Ru Ru Ru Ru Ru Ru Ru Ru Ru Ru Ru Ru Ru Ru Ru Ru Ru Ru Ru Ru Ru Ru Ru Ru Ru Ru Ru Ru Ru Ru Ru Ru Ru Ru Ru Ru Ru Cu Cu Cu Cu Cu Cu Cu Cu Cu Cu Cu Cu Cu Cu Cu Cu Cu Cu Cu Cu Cu Cu Cu Cu Cu Cu Cu Cu Cu Cu Cu Cu Cu Cu Cu Cu Cu Cu Cu Cu Cu Cu Cu Cu Cu Cu Cu Cu Cu Cu Cu Cu Cu Cu Cu Cu Cu Cu Cu Cu Cu Cu Cu Cu Cu Cu Cu Cu Cu Cu Cu Cu Cu Cu Cu Cu Cu Cu Cu Cu Cu Cu Cu Cu Cu Cu Cu Cu Cu Cu Cu Cu Cu Cu Cu Cu Cu Cu Cu Cu Cu Cu Cu Cu Cu Cu Cu Cu Cu Cu Cu Cu Cu Cu Cu Cu Cu Cu Cu Cu Cu Cu Cu Cu Cu Cu Cu Cu Cu Cu Cu Cu Cu Cu Cu Cu Cu Cu Cu Cu Cu Cu Cu Cu Cu Cu Cu Cu Cu Cu Cu Cu Cu Cu Cu Cu Cu Cu Cu Cu Cu Cu Cu Cu Cu Cu Cu Cu Cu Cu Cu Cu Cu Cu Cu Cu Cu Cu Cu Cu Cu Cu Cu Cu Cu Cu Cu Cu Cu Cu Cu Cu Cu Cu Cu Cu Cu Cu Cu Cu Cu Cu Cu Cu Cu Cu Cu Cu Cu Cu Cu Cu Cu Cu Cu Cu Cu Cu Cu Cu Cu Cu Cu Cu Cu Cu Cu Cu Cu Cu Cu Cu Sb", "lowest_form_A": [[-15.15, 4.38, 19.22], [-3.14, 3.22, 19.2], [-2.56, 0.69, 19.21], [-8.22, 4.76, 19.21], [-5.67, 4.04, 19.2], [-5.11, 1.44, 19.2], [-10.78, 5.44, 19.21], [-7.6, 2.21, 19.21], [-6.98, -0.37, 19.22], [-12.61, 3.62, 19.21], [-10.09, 2.89, 19.21], [-9.49, 0.32, 19.22], [-6.3, 6.56, 19.22], [5.71, 5.42, 19.2], [6.29, 2.88, 19.21], [0.62, 6.95, 19.21], [3.18, 6.23, 19.2], [3.74, 3.63, 19.2], [-1.93, 7.63, 19.21], [1.25, 4.4, 19.21], [1.86, 1.82, 19.22], [-3.76, 5.81, 19.21], [-1.25, 5.08, 19.21], [-0.64, 2.51, 19.22], [-12.62, 13.13, 19.22], [-0.62, 11.98, 19.2], [-0.04, 9.44, 19.21], [-5.7, 13.52, 19.21], [-3.14, 12.8, 19.2], [-2.58, 10.2, 19.2], [-8.25, 14.2, 19.21], [-5.07, 10.97, 19.21], [-4.46, 8.39, 19.22], [-10.09, 12.38, 19.21], [-7.57, 11.64, 19.21], [-6.96, 9.08, 19.22], [-2.05, 1.56, 21.5], [-12.31, 1.55, 21.6], [-13.63, 3.63, 21.5], [-8.44, -0.75, 21.44], [-9.72, 1.51, 21.48], [-11.02, 3.68, 21.46], [-5.84, -0.76, 21.48], [-7.1, 1.33, 21.5], [-8.45, 3.56, 21.46], [-3.31, -0.72, 21.46], [-4.51, 1.46, 21.6], [-5.96, 3.51, 21.6], [-7.22, 5.77, 21.48], [6.8, 3.75, 21.5], [-3.46, 3.74, 21.6], [-4.78, 5.82, 21.5], [0.41, 1.44, 21.44], [-0.87, 3.7, 21.48], [-2.17, 5.87, 21.46], [3.01, 1.43, 21.48], [1.75, 3.52, 21.5], [0.4, 5.75, 21.46], [5.54, 1.46, 21.46], [4.34, 3.64, 21.6], [2.89, 5.7, 21.6], [1.63, 7.96, 21.48], [0.48, 10.32, 21.5], [-9.78, 10.31, 21.6], [-11.1, 12.38, 21.5], [-5.91, 8.01, 21.44], [-7.19, 10.26, 21.48], [-8.49, 12.44, 21.46], [-3.31, 8.0, 21.48], [-4.57, 10.09, 21.5], [-5.92, 12.32, 21.46], [-0.78, 8.03, 21.46], [-1.98, 10.21, 21.6], [-3.43, 12.26, 21.6], [-4.69, 14.53, 21.48], [-1.04, 1.06, 12.82], [-4.24, 4.38, 12.83], [-3.56, 1.82, 12.83], [-9.21, 5.82, 12.82], [-6.72, 5.06, 12.83], [-6.11, 2.5, 12.83], [-5.45, 0.0, 12.82], [-8.64, 3.23, 12.84], [-8.03, 0.69, 12.82], [-7.38, -1.82, 12.81], [-11.15, 4.03, 12.76], [-10.54, 1.44, 12.87], [-6.32, 6.55, 14.94], [-3.17, 3.26, 14.96], [-2.53, 0.71, 14.94], [-8.21, 4.72, 14.92], [-5.68, 3.99, 14.96], [-5.06, 1.45, 14.96], [-10.74, 5.45, 14.89], [-7.58, 2.16, 14.95], [-6.95, -0.38, 14.94], [-12.64, 3.64, 14.93], [-10.12, 2.9, 14.92], [-9.48, 0.34, 14.96], [-1.06, 1.07, 17.1], [-4.21, 4.36, 17.11], [-3.59, 1.8, 17.12], [-9.28, 5.81, 17.07], [-6.75, 5.09, 17.1], [-6.12, 2.54, 17.12], [-5.48, -0.02, 17.1], [-8.65, 3.27, 17.08], [-8.01, 0.72, 17.1], [-13.69, 4.73, 17.1], [-11.16, 4.0, 17.07], [-10.54, 1.44, 17.1], [7.81, 3.25, 12.81], [4.61, 6.57, 12.83], [5.28, 4.01, 12.83], [-0.37, 8.01, 12.83], [2.12, 7.24, 12.83], [2.74, 4.69, 12.83], [3.4, 2.18, 12.81], [0.19, 5.41, 12.84], [0.82, 2.88, 12.82], [1.48, 0.38, 12.81], [-2.34, 6.22, 12.84], [-1.72, 3.64, 12.83], [2.53, 8.73, 14.94], [5.68, 5.45, 14.96], [6.32, 2.9, 14.94], [0.64, 6.91, 14.92], [3.16, 6.18, 14.96], [3.79, 3.63, 14.96], [-1.9, 7.65, 14.92], [1.26, 4.36, 14.94], [1.9, 1.81, 14.94], [-3.8, 5.82, 14.94], [-1.27, 5.09, 14.92], [-0.64, 2.53, 14.94], [7.79, 3.26, 17.1], [4.64, 6.55, 17.11], [5.26, 3.99, 17.12], [-0.43, 8.0, 17.08], [2.1, 7.28, 17.1], [2.73, 4.73, 17.12], [3.37, 2.17, 17.1], [0.2, 5.46, 17.08], [0.84, 2.91, 17.1], [-4.84, 6.92, 17.1], [-2.31, 6.19, 17.08], [-1.69, 3.63, 17.1], [1.5, 9.81, 12.82], [-1.73, 13.15, 12.86], [-1.04, 10.56, 12.84], [-6.7, 14.58, 12.83], [-4.21, 13.82, 12.83], [-3.59, 11.26, 12.83], [-2.93, 8.76, 12.83], [-6.13, 11.98, 12.84], [-5.5, 9.45, 12.82], [-4.85, 6.94, 12.82], [-8.65, 12.79, 12.84], [-8.05, 10.21, 12.83], [-3.79, 15.3, 14.94], [-0.65, 12.02, 14.97], [-0.0, 9.47, 14.94], [-5.69, 13.48, 14.92], [-3.17, 12.74, 14.97], [-2.53, 10.21, 14.97], [-8.22, 14.22, 14.92], [-5.06, 10.92, 14.94], [-4.43, 8.38, 14.94], [-10.12, 12.39, 14.93], [-7.6, 11.66, 14.92], [-6.96, 9.1, 14.94], [1.47, 9.83, 17.1], [-1.68, 13.12, 17.12], [-1.06, 10.56, 17.12], [-6.75, 14.57, 17.08], [-4.22, 13.85, 17.1], [-3.59, 11.3, 17.12], [-2.96, 8.74, 17.1], [-6.12, 12.03, 17.08], [-5.49, 9.48, 17.1], [-11.16, 13.48, 17.1], [-8.64, 12.75, 17.08], [-8.01, 10.2, 17.1], [-0.84, 0.7, 0.18], [-10.98, 0.73, 0.22], [-12.26, 2.95, 0.23], [-7.18, -1.46, 0.18], [-8.47, 0.7, 0.18], [-9.74, 2.91, 0.19], [-10.95, 5.11, 0.2], [-5.9, 0.71, 0.22], [-7.22, 2.86, 0.23], [-8.44, 5.06, 0.19], [-3.34, 0.7, 0.23], [-4.65, 2.9, 0.28], [-5.93, 5.08, 0.22], [-14.77, 4.36, 2.26], [-9.73, -0.03, 2.26], [-11.0, 2.18, 2.27], [-12.25, 4.38, 2.27], [-7.2, -0.01, 2.26], [-8.48, 2.16, 2.27], [-9.72, 4.36, 2.26], [-4.66, -0.01, 2.28], [-5.94, 2.17, 2.29], [-7.19, 4.35, 2.28], [-2.12, -0.03, 2.27], [-3.4, 2.16, 2.3], [-4.66, 4.37, 2.29], [-11.0, 3.63, 4.33], [-5.95, -0.74, 4.33], [-7.22, 1.44, 4.34], [-8.47, 3.63, 4.32], [-3.42, -0.75, 4.32], [-4.68, 1.44, 4.35], [-5.94, 3.63, 4.34], [-7.19, 5.82, 4.34], [-2.15, 1.43, 4.34], [-12.26, 1.44, 4.34], [-13.52, 3.64, 4.34], [-8.47, -0.75, 4.34], [-9.74, 1.43, 4.33], [-9.73, 2.9, 6.37], [-11.02, 5.09, 6.4], [-5.98, 0.72, 6.4], [-7.21, 2.91, 6.39], [-8.47, 5.09, 6.39], [-3.44, 0.7, 6.4], [-4.68, 2.9, 6.41], [-5.93, 5.1, 6.41], [-0.9, 0.7, 6.41], [-11.01, 0.69, 6.39], [-12.27, 2.9, 6.39], [-7.22, -1.47, 6.41], [-8.49, 0.71, 6.41], [-8.45, 2.2, 8.44], [-9.76, 4.36, 8.42], [-4.76, -0.01, 8.45], [-5.95, 2.19, 8.48], [-7.19, 4.39, 8.45], [-2.21, -0.02, 8.46], [-3.45, 2.15, 8.48], [-4.67, 4.35, 8.48], [-14.82, 4.37, 8.49], [-9.75, -0.04, 8.5], [-10.94, 2.18, 8.39], [-12.28, 4.35, 8.48], [-7.24, -0.01, 8.5], [-7.32, 5.92, 10.54], [-9.52, 1.52, 10.56], [-13.68, 3.61, 10.56], [-6.05, -0.87, 10.54], [-3.61, -0.78, 10.46], [-7.14, 1.49, 10.56], [-4.75, 1.42, 10.58], [-8.47, 3.77, 10.44], [-2.23, 1.45, 10.56], [-5.95, 3.7, 10.57], [-8.5, -0.76, 10.6], [8.0, 2.89, 0.18], [-2.13, 2.92, 0.22], [-3.41, 5.14, 0.23], [1.67, 0.73, 0.18], [0.38, 2.89, 0.18], [-0.89, 5.1, 0.19], [-2.1, 7.3, 0.19], [2.95, 2.9, 0.23], [1.63, 5.05, 0.23], [0.41, 7.25, 0.19], [5.51, 2.89, 0.24], [4.2, 5.09, 0.28], [2.92, 7.27, 0.22], [-5.92, 6.55, 2.26], [-0.88, 2.16, 2.26], [-2.14, 4.36, 2.27], [-3.4, 6.57, 2.27], [1.65, 2.18, 2.27], [0.37, 4.35, 2.27], [-0.87, 6.55, 2.26], [4.19, 2.17, 2.28], [2.91, 4.36, 2.3], [1.66, 6.54, 2.28], [6.73, 2.15, 2.28], [5.45, 4.35, 2.3], [4.18, 6.56, 2.3], [-2.15, 5.82, 4.32], [2.9, 1.45, 4.34], [1.63, 3.63, 4.34], [0.38, 5.81, 4.32], [5.44, 1.44, 4.34], [4.17, 3.63, 4.35], [2.91, 5.82, 4.35], [1.66, 8.01, 4.34], [6.7, 3.62, 4.34], [-3.41, 3.63, 4.34], [-4.67, 5.83, 4.34], [0.38, 1.44, 4.34], [-0.89, 3.62, 4.33], [-0.9, 5.07, 6.37], [-2.17, 7.28, 6.37], [2.88, 2.9, 6.41], [1.63, 5.09, 6.39], [0.38, 7.27, 6.38], [5.41, 2.89, 6.41], [4.16, 5.09, 6.42], [2.92, 7.29, 6.41], [7.95, 2.88, 6.42], [-2.16, 2.87, 6.4], [-3.42, 5.08, 6.4], [1.63, 0.71, 6.42], [0.36, 2.89, 6.41], [0.37, 4.36, 8.44], [-0.91, 6.53, 8.39], [4.1, 2.16, 8.46], [2.89, 4.37, 8.48], [1.66, 6.57, 8.44], [6.64, 2.15, 8.48], [5.39, 4.33, 8.48], [4.18, 6.53, 8.48], [-5.95, 6.55, 8.5], [-0.92, 2.15, 8.49], [-2.15, 4.31, 8.43], [-3.44, 6.53, 8.45], [1.6, 2.17, 8.5], [1.56, 8.08, 10.53], [-3.38, 3.57, 10.57], [-0.77, 3.64, 10.52], [-4.7, 5.75, 10.56], [2.77, 1.32, 10.54], [-2.13, 5.69, 10.43], [5.2, 1.34, 10.48], [1.66, 3.7, 10.56], [4.08, 3.58, 10.58], [0.38, 5.93, 10.43], [6.61, 3.61, 10.57], [2.89, 5.87, 10.57], [0.33, 1.45, 10.59], [1.68, 9.46, 0.18], [-8.45, 9.49, 0.22], [-9.73, 11.71, 0.23], [-4.65, 7.3, 0.18], [-5.94, 9.46, 0.18], [-7.21, 11.67, 0.19], [-8.43, 13.87, 0.19], [-3.37, 9.46, 0.22], [-4.69, 11.62, 0.23], [-5.91, 13.82, 0.19], [-0.81, 9.46, 0.24], [-2.13, 11.66, 0.28], [-3.4, 13.83, 0.22], [-12.24, 13.12, 2.26], [-7.2, 8.73, 2.26], [-8.47, 10.93, 2.28], [-9.72, 13.14, 2.27], [-4.68, 8.75, 2.26], [-5.95, 10.92, 2.27], [-7.2, 13.12, 2.26], [-2.13, 8.74, 2.28], [-3.41, 10.92, 2.29], [-4.67, 13.11, 2.27], [0.41, 8.72, 2.27], [-0.87, 10.92, 2.29], [-2.14, 13.13, 2.29], [-8.47, 12.39, 4.32], [-3.42, 8.02, 4.33], [-4.69, 10.2, 4.34], [-5.95, 12.38, 4.32], [-0.88, 8.01, 4.32], [-2.15, 10.2, 4.34], [-3.41, 12.39, 4.34], [-4.67, 14.57, 4.33], [0.38, 10.19, 4.34], [-9.73, 10.19, 4.35], [-10.99, 12.4, 4.34], [-5.95, 8.01, 4.34], [-7.22, 10.19, 4.33], [-7.22, 11.65, 6.37], [-8.5, 13.85, 6.37], [-3.45, 9.47, 6.4], [-4.7, 11.66, 6.39], [-5.96, 13.85, 6.38], [-0.91, 9.45, 6.39], [-2.16, 11.65, 6.4], [-3.42, 13.85, 6.39], [1.63, 9.46, 6.41], [-8.48, 9.44, 6.4], [-9.74, 11.65, 6.4], [-4.69, 7.28, 6.41], [-5.97, 9.46, 6.41], [-5.96, 10.93, 8.44], [-7.25, 13.11, 8.39], [-2.22, 8.73, 8.44], [-3.46, 10.94, 8.47], [-4.7, 13.15, 8.43], [0.34, 8.72, 8.45], [-0.93, 10.88, 8.44], [-2.18, 13.13, 8.43], [-12.27, 13.12, 8.5], [-7.24, 8.7, 8.5], [-8.48, 10.87, 8.43], [-9.76, 13.1, 8.45], [-4.72, 8.74, 8.5], [-4.84, 14.67, 10.55], [-9.7, 10.11, 10.57], [-7.1, 10.18, 10.52], [-11.02, 12.3, 10.56], [-3.52, 7.89, 10.54], [-8.47, 12.25, 10.43], [-1.07, 7.95, 10.45], [-4.66, 10.24, 10.55], [-2.25, 10.15, 10.57], [-5.99, 12.49, 10.42], [0.29, 10.1, 10.56], [-3.53, 12.46, 10.56], [-5.97, 8.0, 10.6], [-12.09, 1.53, 10.59]], "top_of_the_easiest_route_A": [[-15.15, 4.38, 19.22], [-3.14, 3.22, 19.2], [-2.56, 0.69, 19.21], [-8.22, 4.76, 19.21], [-5.67, 4.04, 19.2], [-5.11, 1.44, 19.2], [-10.78, 5.44, 19.21], [-7.6, 2.21, 19.21], [-6.98, -0.37, 19.22], [-12.61, 3.62, 19.21], [-10.09, 2.89, 19.21], [-9.49, 0.32, 19.22], [-6.3, 6.56, 19.22], [5.71, 5.42, 19.2], [6.29, 2.88, 19.21], [0.62, 6.95, 19.21], [3.18, 6.23, 19.2], [3.74, 3.63, 19.2], [-1.93, 7.63, 19.21], [1.25, 4.4, 19.21], [1.86, 1.82, 19.22], [-3.76, 5.81, 19.21], [-1.25, 5.08, 19.21], [-0.64, 2.51, 19.22], [-12.62, 13.13, 19.22], [-0.62, 11.98, 19.2], [-0.04, 9.44, 19.21], [-5.7, 13.52, 19.21], [-3.14, 12.8, 19.2], [-2.58, 10.2, 19.2], [-8.25, 14.2, 19.21], [-5.07, 10.97, 19.21], [-4.46, 8.39, 19.22], [-10.09, 12.38, 19.21], [-7.57, 11.64, 19.21], [-6.96, 9.08, 19.22], [-2.05, 1.56, 21.5], [-12.31, 1.55, 21.6], [-13.63, 3.63, 21.5], [-8.44, -0.75, 21.44], [-9.72, 1.51, 21.48], [-11.02, 3.68, 21.46], [-5.84, -0.76, 21.48], [-7.1, 1.33, 21.5], [-8.45, 3.56, 21.46], [-3.31, -0.72, 21.46], [-4.51, 1.46, 21.6], [-5.96, 3.51, 21.6], [-7.22, 5.77, 21.48], [6.8, 3.75, 21.5], [-3.46, 3.74, 21.6], [-4.78, 5.82, 21.5], [0.41, 1.44, 21.44], [-0.87, 3.7, 21.48], [-2.17, 5.87, 21.46], [3.01, 1.43, 21.48], [1.75, 3.52, 21.5], [0.4, 5.75, 21.46], [5.54, 1.46, 21.46], [4.34, 3.64, 21.6], [2.89, 5.7, 21.6], [1.63, 7.96, 21.48], [0.48, 10.32, 21.5], [-9.78, 10.31, 21.6], [-11.1, 12.38, 21.5], [-5.91, 8.01, 21.44], [-7.19, 10.26, 21.48], [-8.49, 12.44, 21.46], [-3.31, 8.0, 21.48], [-4.57, 10.09, 21.5], [-5.92, 12.32, 21.46], [-0.78, 8.03, 21.46], [-1.98, 10.21, 21.6], [-3.43, 12.26, 21.6], [-4.69, 14.53, 21.48], [-1.04, 1.06, 12.81], [-4.24, 4.38, 12.84], [-3.56, 1.81, 12.83], [-9.27, 5.8, 12.87], [-6.75, 5.02, 12.89], [-6.12, 2.5, 12.83], [-5.46, 0.0, 12.83], [-8.69, 3.21, 12.84], [-8.04, 0.7, 12.81], [-7.39, -1.82, 12.82], [-11.22, 4.02, 12.84], [-10.58, 1.44, 12.83], [-6.34, 6.53, 14.98], [-3.18, 3.26, 14.95], [-2.54, 0.71, 14.93], [-8.24, 4.7, 14.95], [-5.69, 3.98, 14.98], [-5.07, 1.44, 14.96], [-10.76, 5.46, 14.92], [-7.6, 2.16, 14.94], [-6.96, -0.38, 14.94], [-12.66, 3.62, 14.94], [-10.14, 2.89, 14.93], [-9.5, 0.34, 14.94], [-1.07, 1.07, 17.1], [-4.21, 4.36, 17.12], [-3.59, 1.8, 17.11], [-9.29, 5.81, 17.09], [-6.76, 5.09, 17.11], [-6.13, 2.54, 17.12], [-5.49, -0.02, 17.1], [-8.66, 3.26, 17.08], [-8.02, 0.71, 17.1], [-13.7, 4.72, 17.1], [-11.17, 3.99, 17.08], [-10.54, 1.44, 17.1], [7.8, 3.26, 12.85], [4.6, 6.56, 12.83], [5.28, 4.01, 12.84], [-0.39, 8.01, 12.81], [2.1, 7.24, 12.82], [2.73, 4.7, 12.83], [3.38, 2.2, 12.83], [0.16, 5.41, 12.83], [0.81, 2.88, 12.82], [1.46, 0.36, 12.82], [-2.37, 6.21, 12.83], [-1.73, 3.63, 12.81], [2.52, 8.73, 14.94], [5.67, 5.45, 14.96], [6.3, 2.9, 14.95], [0.62, 6.9, 14.91], [3.15, 6.18, 14.96], [3.78, 3.64, 14.96], [-1.91, 7.65, 14.89], [1.25, 4.35, 14.94], [1.88, 1.8, 14.94], [-3.81, 5.82, 14.95], [-1.29, 5.08, 14.93], [-0.65, 2.53, 14.94], [7.78, 3.26, 17.11], [4.63, 6.55, 17.12], [5.25, 3.99, 17.12], [-0.44, 8.0, 17.07], [2.09, 7.28, 17.1], [2.72, 4.73, 17.12], [3.36, 2.17, 17.1], [0.2, 5.46, 17.08], [0.83, 2.9, 17.1], [-4.85, 6.92, 17.11], [-2.32, 6.19, 17.07], [-1.69, 3.63, 17.09], [1.49, 9.82, 12.81], [-1.72, 13.12, 12.83], [-1.04, 10.56, 12.82], [-6.72, 14.57, 12.84], [-4.23, 13.8, 12.82], [-3.59, 11.26, 12.82], [-2.98, 8.72, 12.7], [-6.15, 11.98, 12.83], [-5.51, 9.48, 12.83], [-4.89, 6.92, 12.86], [-8.68, 12.78, 12.84], [-8.05, 10.2, 12.83], [-3.8, 15.3, 14.94], [-0.66, 12.01, 14.95], [-0.02, 9.46, 14.92], [-5.7, 13.47, 14.92], [-3.17, 12.74, 14.96], [-2.55, 10.18, 14.91], [-8.23, 14.22, 14.92], [-5.06, 10.92, 14.95], [-4.44, 8.37, 14.93], [-10.13, 12.38, 14.94], [-7.61, 11.65, 14.93], [-6.97, 9.1, 14.95], [1.46, 9.83, 17.09], [-1.69, 13.12, 17.11], [-1.07, 10.55, 17.11], [-6.75, 14.57, 17.08], [-4.22, 13.85, 17.1], [-3.59, 11.3, 17.11], [-2.96, 8.74, 17.09], [-6.12, 12.03, 17.08], [-5.49, 9.47, 17.1], [-11.17, 13.48, 17.1], [-8.64, 12.75, 17.08], [-8.01, 10.2, 17.1], [-0.82, 0.71, 0.18], [-10.95, 0.74, 0.22], [-12.23, 2.96, 0.23], [-7.15, -1.45, 0.18], [-8.44, 0.71, 0.18], [-9.71, 2.92, 0.19], [-10.92, 5.12, 0.19], [-5.87, 0.72, 0.22], [-7.19, 2.87, 0.24], [-8.41, 5.07, 0.19], [-3.31, 0.71, 0.23], [-4.62, 2.91, 0.28], [-5.9, 5.08, 0.22], [-14.71, 4.38, 2.26], [-9.67, -0.01, 2.26], [-10.94, 2.19, 2.27], [-12.19, 4.4, 2.27], [-7.15, 0.01, 2.26], [-8.43, 2.18, 2.27], [-9.67, 4.38, 2.25], [-4.6, 0.0, 2.28], [-5.88, 2.19, 2.3], [-7.14, 4.37, 2.27], [-2.06, -0.02, 2.27], [-3.34, 2.18, 2.3], [-4.61, 4.39, 2.29], [-10.92, 3.66, 4.32], [-5.87, -0.71, 4.33], [-7.14, 1.46, 4.34], [-8.39, 3.65, 4.32], [-3.33, -0.72, 4.32], [-4.6, 1.47, 4.35], [-5.86, 3.66, 4.35], [-7.11, 5.84, 4.32], [-2.07, 1.45, 4.34], [-12.18, 1.46, 4.34], [-13.44, 3.66, 4.34], [-8.39, -0.73, 4.34], [-9.66, 1.46, 4.33], [-9.64, 2.92, 6.37], [-10.91, 5.13, 6.37], [-5.88, 0.76, 6.4], [-7.12, 2.94, 6.38], [-8.37, 5.13, 6.36], [-3.34, 0.74, 6.4], [-4.59, 2.94, 6.42], [-5.81, 5.14, 6.39], [-0.79, 0.73, 6.41], [-10.91, 0.72, 6.4], [-12.16, 2.93, 6.39], [-7.11, -1.44, 6.41], [-8.4, 0.73, 6.41], [-8.37, 2.2, 8.44], [-9.63, 4.39, 8.38], [-4.64, 0.03, 8.43], [-5.85, 2.25, 8.49], [-7.05, 4.42, 8.39], [-2.07, 0.03, 8.44], [-3.34, 2.2, 8.49], [-4.51, 4.43, 8.51], [-14.66, 4.39, 8.49], [-9.66, -0.02, 8.51], [-10.88, 2.16, 8.44], [-12.15, 4.37, 8.45], [-7.14, 0.02, 8.49], [-12.1, 1.43, 10.58], [-9.52, 1.46, 10.54], [-13.37, 3.59, 10.56], [-5.92, -0.83, 10.52], [-10.78, 3.56, 10.45], [-3.44, -0.68, 10.42], [-7.07, 1.49, 10.56], [-4.66, 1.46, 10.57], [-8.29, 3.71, 10.42], [-2.13, 1.51, 10.55], [-5.73, 3.72, 10.59], [-8.4, -0.73, 10.59], [8.04, 2.9, 0.18], [-2.1, 2.93, 0.22], [-3.38, 5.15, 0.23], [1.7, 0.74, 0.18], [0.41, 2.9, 0.18], [-0.86, 5.11, 0.19], [-2.07, 7.31, 0.19], [2.98, 2.91, 0.22], [1.66, 5.06, 0.24], [0.44, 7.26, 0.19], [5.54, 2.9, 0.23], [4.22, 5.1, 0.28], [2.95, 7.27, 0.22], [-5.86, 6.57, 2.26], [-0.82, 2.18, 2.26], [-2.09, 4.38, 2.28], [-3.34, 6.59, 2.26], [1.7, 2.2, 2.26], [0.42, 4.37, 2.27], [-0.82, 6.57, 2.26], [4.24, 2.19, 2.27], [2.96, 4.37, 2.3], [1.71, 6.56, 2.28], [6.79, 2.17, 2.26], [5.51, 4.37, 2.29], [4.24, 6.57, 2.3], [-2.06, 5.85, 4.32], [2.98, 1.48, 4.33], [1.71, 3.66, 4.34], [0.46, 5.84, 4.33], [5.52, 1.47, 4.32], [4.25, 3.66, 4.34], [2.99, 5.84, 4.35], [1.74, 8.03, 4.33], [6.79, 3.64, 4.34], [-3.34, 3.65, 4.35], [-4.58, 5.86, 4.33], [0.46, 1.47, 4.34], [-0.82, 3.64, 4.34], [-0.79, 5.11, 6.39], [-2.02, 7.33, 6.35], [2.98, 2.94, 6.4], [1.73, 5.13, 6.41], [0.49, 7.32, 6.38], [5.52, 2.93, 6.38], [4.26, 5.12, 6.41], [3.03, 7.32, 6.4], [8.08, 2.93, 6.4], [-2.06, 2.9, 6.41], [-3.3, 5.11, 6.38], [1.74, 0.75, 6.41], [0.46, 2.93, 6.42], [0.5, 4.4, 8.48], [-0.73, 6.59, 8.42], [4.22, 2.22, 8.43], [3.0, 4.42, 8.48], [1.79, 6.62, 8.44], [6.77, 2.23, 8.4], [5.52, 4.39, 8.48], [4.3, 6.58, 8.47], [-5.68, 6.64, 8.45], [-0.78, 2.17, 8.49], [-2.01, 4.33, 8.44], [-3.17, 6.58, 8.38], [1.73, 2.21, 8.5], [1.66, 8.16, 10.54], [-3.24, 3.68, 10.58], [-0.6, 3.56, 10.55], [2.97, 1.33, 10.52], [-1.75, 5.61, 10.48], [5.41, 1.47, 10.42], [1.81, 3.67, 10.57], [4.2, 3.63, 10.56], [0.63, 5.98, 10.47], [6.72, 3.78, 10.57], [3.06, 5.91, 10.58], [0.51, 1.43, 10.59], [1.72, 9.46, 0.18], [-8.42, 9.5, 0.22], [-9.7, 11.72, 0.24], [-4.62, 7.31, 0.18], [-5.91, 9.47, 0.18], [-7.18, 11.68, 0.19], [-8.4, 13.88, 0.19], [-3.34, 9.48, 0.22], [-4.66, 11.63, 0.24], [-5.88, 13.83, 0.19], [-0.78, 9.47, 0.23], [-2.1, 11.67, 0.28], [-3.37, 13.84, 0.22], [-12.18, 13.14, 2.26], [-7.14, 8.75, 2.26], [-8.41, 10.95, 2.28], [-9.66, 13.16, 2.27], [-4.62, 8.76, 2.26], [-5.9, 10.94, 2.28], [-7.14, 13.14, 2.26], [-2.07, 8.76, 2.27], [-3.35, 10.94, 2.3], [-4.61, 13.12, 2.28], [0.47, 8.74, 2.26], [-0.81, 10.94, 2.29], [-2.08, 13.14, 2.29], [-8.39, 12.41, 4.33], [-3.33, 8.05, 4.32], [-4.61, 10.22, 4.34], [-5.86, 12.41, 4.33], [-0.78, 8.04, 4.31], [-2.06, 10.23, 4.34], [-3.33, 12.41, 4.34], [-4.59, 14.6, 4.33], [0.47, 10.22, 4.33], [-9.65, 10.21, 4.35], [-10.9, 12.42, 4.34], [-5.85, 8.04, 4.34], [-7.13, 10.21, 4.34], [-7.11, 11.68, 6.38], [-8.38, 13.88, 6.38], [-3.32, 9.52, 6.4], [-4.59, 11.7, 6.4], [-5.84, 13.88, 6.38], [-0.78, 9.51, 6.38], [-2.06, 11.7, 6.4], [-3.3, 13.88, 6.4], [1.74, 9.49, 6.42], [-8.37, 9.47, 6.41], [-9.63, 11.68, 6.4], [-4.54, 7.33, 6.4], [-5.84, 9.49, 6.42], [-5.82, 10.99, 8.47], [-7.1, 13.16, 8.39], [-2.06, 8.81, 8.4], [-3.32, 11.0, 8.47], [-4.55, 13.2, 8.44], [0.44, 8.77, 8.48], [-0.81, 10.95, 8.47], [-2.03, 13.15, 8.48], [-12.15, 13.16, 8.49], [-7.07, 8.79, 8.49], [-8.35, 10.93, 8.45], [-9.64, 13.14, 8.44], [-4.51, 8.79, 8.54], [-4.64, 14.75, 10.53], [-9.59, 10.24, 10.57], [-6.99, 10.32, 10.55], [-10.88, 12.37, 10.55], [-3.86, 6.68, 10.62], [-8.29, 12.38, 10.43], [-1.21, 7.97, 10.48], [-4.56, 10.35, 10.57], [-2.16, 10.23, 10.55], [-5.79, 12.61, 10.46], [0.35, 10.2, 10.56], [-3.3, 12.51, 10.58], [-5.75, 8.22, 10.61], [-7.01, 6.03, 10.56]]}, "run_times": ["search for forms and paths on the learned potential PET-MAD, 8 runs (107 to 417 atoms): 2 to 4,158 s each on 8 vCPUs (AMD EPYC, Intel Xeon).", "search for forms and paths on the learned potential PET-MAD, 2 runs (416 to 418 atoms): 4,295 to 9,029 s each on 60 vCPUs (AMD EPYC, Intel Xeon).", "force constants on the learned potential PET-MAD, from which DFT's optimiser starts, 15 runs (416 to 417 atoms): 66 to 258 s each on 32 vCPUs (AMD EPYC, Intel Xeon).", "r²SCAN relaxations of forms, paths and saddles in the DFT code, 19 runs (416 to 417 atoms): 19 to 156 s each on one H100.", "search for forms and paths on the learned potential PET-MAD, 7 runs (416 to 417 atoms): 2 to 219 s each on 32 vCPUs (AMD EPYC, Intel Xeon).", "r²SCAN single point, with a search for lower electronic states, in the DFT code, 14 runs (416 to 417 atoms): 278 to 313 s each on one H100.", "PBEsol stresses of the perfect crystal, for its lattice, in the DFT code (1 atoms): 4 s on 16 vCPUs (AMD EPYC).", "PBEsol single point, with a search for lower electronic states, in the DFT code, 6 runs (416 to 417 atoms): 60 to 89 s each on one H100.", "RPBE stresses of the perfect crystal, for its lattice, in the DFT code (1 atoms): 5 s on 16 vCPUs (AMD EPYC).", "RPBE single point, with a search for lower electronic states, in the DFT code, 6 runs (416 to 417 atoms): 83 to 99 s each on one H100.", "r²SCAN relaxations of forms, paths and saddles in the DFT code, 5 runs (107 to 108 atoms): 113 to 264 s each on 8 vCPUs (AMD EPYC, Intel Xeon).", "r²SCAN single point, with a search for lower electronic states, in the DFT code (108 atoms): 29 s on one H200.", "PBEsol single point, with a search for lower electronic states, in the DFT code, 4 runs (107 to 108 atoms): 311 to 496 s each on 8 vCPUs (AMD EPYC).", "RPBE single point, with a search for lower electronic states, in the DFT code, 4 runs (107 to 108 atoms): 311 to 351 s each on 8 vCPUs (AMD EPYC).", "r²SCAN single point, with a search for lower electronic states, in the DFT code, 5 runs (107 to 108 atoms): 357 to 512 s each on 16 vCPUs (AMD EPYC, Intel Xeon)."]}